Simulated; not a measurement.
{"formula": "GaAs", "space_group": "F-43m", "property": "point defect", "of": {"defect": "Sb on As's site"}, "method": {"name": "HSE06 supercell at one k-point, with the atoms relaxed from where r²SCAN left them after a search in PBEsol, and corrected for its size, with r²SCAN's changes of energy in a larger supercell of 128 atoms", "program": "VASP 6.6.1, with our DFT code for the band gap and the permittivities, and pydefect 0.10.1 for the correction", "known_error": "This sort of defect wasn't checked systematically, but donors' levels deeper than 0.1 eV were 0.3 eV from measured ones on average, and anion vacancies' 0.5 eV; those tests had no larger supercell and no relaxation in the hybrid. This method failed a later check on impurities of many sorts, though it would have passed without the cases in Ge. It missed 11 of 52 measured levels, and we allowed at most a fifth. With each missed one put at a band edge, it was off by 17% of the gap on average, and a guess of mid-gap by 24%. That leaves out 54 more, which it hadn't settled or hadn't been run for. Of the 33 in hosts other than Ge it missed 2, and was off by 9%, against that guess's 24%."}, "notes": ["Charges from +2 to −2 were calculated, in a supercell of 54 atoms whose images lie 12.0 Å apart. There, at one mean-value k-point, away from Γ, VASP relaxed twelve defect structures with PBEsol, and then, with r²SCAN, the best at each charge that the defect held. A relaxation stops, often at its first step in the second functional, once it is predicted to gain under 4 meV more in the first or 8 meV in the second, and that gain is counted. One that runs out of steps may have up to 50 meV left. The size correction (after Kumagai and Oba) uses a static permittivity of 13.6.", "An electron that might trap itself beside it wasn't sought. Only the nearest neighbours are listed, so longer bonds may be left out."], "values": {"host_band_gap_eV": 1.35, "stable_charges": [0], "transition_levels": []}, "structure": {"cell": {"a": 5.666}, "sites": [["Ga", "4a", 0, 0, 0], ["As", "4c", 0.25, 0.25, 0.25]], "relaxed_in": "r²SCAN", "starting_structure": "a measured one from the Crystallography Open Database"}, "ground_state": {"method": "r²SCAN", "program": "our DFT code", "energy_above_hull_meV_per_atom": 0, "magnetic_order": "none"}, "notes_on_the_results": {"notes": ["VASP then relaxed the perfect cell and one of the defect's structures in HSE06, on the same lattice. The perfect cell's atoms hardly moved. The valence-band top is the perfect cell's highest level, moved by r²SCAN's step from its k-point to the true top, and the gap of 1.4 eV is HSE06's by our DFT code.", "With r²SCAN, VASP also relaxed the states that are stable or nearly so in a larger supercell, of 128 atoms whose images lie 16.0 Å apart, and corrected them likewise. That changed their energies by −0.03 eV at 0. HSE06 wasn't run in that cell, and its energies at those charges are given the same changes.", "The defect is neutral at every Fermi level, with no level found in the gap. No positive state was found to be stable in the gap. No negative state was found to be stable in the gap.", "Counting from the valence-band top, the study from r²SCAN's energies, in the same gap, has no level in the gap.", "At a charge of 0, it has 4 Ga at 2.57 Å, where As had 4 Ga at 2.45 Å.", "The defect's own relaxation in HSE06 gained 0.00 eV at 0.", "The remaining notes are on the crystal's structure and ground state.", "At its size, the gap in r²SCAN is typically 20 to 40% too narrow, by our tests, and can be under half the real one."]}, "run_times": {"this_property": ["Our DFT code, r²SCAN single point (2 atoms, 6×6×6 k-mesh): 3 s on 4 vCPUs (AMD EPYC).", "Our DFT code, HSE06 single point with band energies (2 atoms, 7×7×7 k-mesh, bands at 1 k-point): 8 s on 16 vCPUs (AMD EPYC).", "Our DFT code, r²SCAN single point with band energies (2 atoms, 7×7×7 k-mesh, bands at 4 k-points): 4 s on 4 vCPUs (AMD EPYC).", "Our DFT code, r²SCAN DFPT Γ-point phonons, permittivity and Born charges with their ground state (2 atoms, 8×8×8 k-mesh, 8×8×8 k-mesh for the density and further k-points of its own for the field's response): 16 s on 4 vCPUs (Intel Xeon).", "pydefect, finite-size charge corrections, 11 runs: 2 to 3 s each on 4 vCPUs (AMD EPYC), summing to 30 s.", "Its runs, timed or not, include those on the perfect crystal, and the semilocal search for the defect's structures."]}}